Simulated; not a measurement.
{"formula": "TiSe", "space_group": "P6_3/mmc", "property": "barrier to an atom's migration", "of": {"atom": "Se", "mechanism": "interstitial", "path": "the easiest"}, "method": {"name": "a search for hops in the learned potential PET-OMat, which gave no path to be calculated in r²SCAN", "program": "UPET 0.3.1 and ASE 3.30", "known_error": "For self-interstitials in our tests, plain r²SCAN was within 0.06 eV of the measured barrier in four pure metals, and 0.8 eV above it in platinum."}, "notes": ["Within one search, any second potential only recalculates the energies, with no atom moved, and its figures aren't given here.", "The remaining notes are on the crystal's structure and ground state.", "A real form can lie above another if it is made at high pressure or temperature. DFT can also misrank two forms, as r²SCAN puts rutile above anatase, and hcp Co above bcc.", "A non-collinear magnetic order, of which none was calculated, may be lower.", "Without a U, r²SCAN can turn an insulating sulfide or selenide with moments into a metal, as r²SCAN did GaV₄S₈ in our tests, though most such metals had no gap in HSE06 either."], "caution": "Some of these results are doubtful; see the notes after them.", "values": {"barrier_eV": null}, "structure": {"cell": {"a": 3.549, "c": 6.62}, "sites": [["Ti", "2a", 0, 0, 0], ["Se", "2c", "1/3", "2/3", 0.25]], "relaxed_in": "r²SCAN", "starting_structure": "a measured one from the Crystallography Open Database"}, "ground_state": {"method": "r²SCAN", "program": "dft", "energy_above_hull_meV_per_atom": 34, "magnetic_order": "antiferromagnetic"}, "notes_on_the_results": {"notes": ["No barrier is given, since the perfect crystal is unstable in the learned potential PET-OMat: relaxed from small random shifts, its atoms end up to 0.3 Å from their sites, and its energy falls by 24 meV per atom, which is too far for the search to follow hops between those sites. That rests on structures that the potential relaxed and DFT didn't.", "The remaining notes are on the crystal's structure and ground state.", "Its volume ends 6% larger and its cell's c ends 6% longer than in the measured structure from which it began, which is beyond the usual error.", "The crystal lies 34 meV per atom above another structure of this formula, one built by analogy with a form of TiS, in space group P-6m2.", "Only some starts reach its moments, and DFT often gives such a metal moments that the real one lacks, so this one's may not be real.", "In its magnetic order, a distortion strains the crystal by up to 0.4%, which is averaged out in the structure that is given."]}, "run_times": {"this_property": ["The learned potential PET-OMat, relaxations and nudged elastic bands for an interstitial's hops, unfinished (49 atoms): 17 s on 16 vCPUs (AMD EPYC)."]}}